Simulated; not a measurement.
{"molecule": "GaCl2(hfac)", "what": "The cross section and rate for the ionisation of dichloro(hexafluoroacetylacetonato)gallium by electrons, with its polarisability, in the gas", "formula": "C5HCl2F6GaO2", "ligands": {"hfac": "hexafluoroacetylacetonato"}, "about": "Each species is calculated as one molecule in vacuum, in its lowest form found. Molecules are chosen to fill series, and some have never been made.", "series": ["The ions of MCl2(hfac), in the gas", "The ions of GaCl2X, in the gas"], "method": {"structure": "The lowest form found of the neutral, a singlet, from starts that the learned potential OrbMol-v2 proposed. It was relaxed in ωB97X-D3(BJ), in PySCF.", "cross_section": "The binary-encounter-Bethe (BEB) model of Kim and Rudd (Phys. Rev. A 50, 3954), a formula with no fitted constant, on the binding and kinetic energies of Hartree–Fock orbitals from PySCF 2.15.1. Those are in def2-TZVP. The level with the largest share (99%) of the orbital that ωB97X-D3(BJ)'s ion lacks is moved to ωB97M-V's vertical ionisation energy, as is any that lies above that, and the others keep Hartree–Fock's energies, which are often too deep. The rates depend strongly on those levels, so they're rougher than the peak. It's the total over all the ions that a collision gives, but leaves out excitation followed by autoionisation. Orbitals of like energies are listed together. Atoms beyond Ne have that basis uncontracted, and SBKJC core potentials, after Huo and Kim (Chem. Phys. Lett. 319, 576). Ionisation from those cores is left out.", "on_G₀W₀'s_levels": "The same sum, on ωB97X-D3(BJ)'s orbitals in that basis, with their binding energies from PySCF's G₀W₀ (density-fitted, by analytic continuation), and with no level moved. Each estimates a band of the photoelectron spectrum, without spin–orbit coupling, though beyond about 20 eV a real band often breaks up into satellites. Levels that DFT puts deeper than 40 eV only keep DFT's energies, and are marked so. A level's make-up is Löwdin's, in the free atoms' orbitals.", "dipole_and_polarisability": "ωB97M-V without its VV10 term, in PySCF, with all electrons in x2c-TZVPPall and diffuse functions. The polarisability is the electronic part alone, from the dipole in small static fields."}, "checks_against_measurements": ["On 13 measured peak cross sections of main-group molecules (etchants, CO2 and halides of Si, Ga, Ge and Sn), BEB on Hartree–Fock's levels is off by a mean of 1.54 Å² (20.6%), and it misses the limits that were set beforehand (20% in values, 50% in their differences, and 85% of those with the right sign). Its mean signed error is -9.8%, and its largest is 3.71 Å². Its differences between related molecules are 38% off, and 10 of the 11 that are clearly not zero have the right sign. On those 13, BEB on G₀W₀'s levels is off by 22.7%, and misses the limits too. On 7 more (alcohols, oxides of nitrogen and C2H2), which are too few to judge, the two are off by 12.5% and 20.6%, or 16.1% and 19.5% with a rough value for SiMe4.", "The rates, and the cross sections away from the peak, aren't checked.", "On 240 measured photoelectron bands up to 20 eV, of 50 small closed-shell molecules with no metal (matched in order), G₀W₀ is off by a mean of 0.24 eV (1.6%) and at most 1.0 eV, which passes the limit of 3% that was set beforehand. On 58 measured first bands of closed shells, many with heavy atoms, G₀W₀ is off by a mean of 0.15 eV (1.3%) and at most 0.5 eV, which passes the limit of 3% that was set beforehand. Radicals' aren't checked.", "On 16 measured polarisabilities (of hydrides, halides, three metallocenes and OsO4), ωB97M-V is off by a mean of 0.31 Å³ (3.6%), which passes the limit of 6% that was set beforehand, as do its trends. It had no case like this one, so this counts as unchecked."], "vertical_ionisation_energy_eV": {"ωB97M-V": 10.75, "PBE0-D3(BJ)": 10.58, "r²SCAN-D4": 10.32, "B2GP-PLYP-D3(BJ)": 10.88}, "Hartree–Fock_orbitals_[binding_eV,kinetic_eV,electrons]": [[11.6, 40.8, 2, "moved to the ionisation energy"], [12.6, 25.1, 4], [12.9, 26.6, 4], [14.0, 27.3, 2], [14.3, 67.5, 2], [15.1, 38.4, 2], [16.3, 51.5, 2], [17.0, 57.6, 2], [17.7, 62.4, 2], [18.1, 53.8, 2], [18.1, 72.8, 2], [18.7, 94.6, 4], [19.2, 89.0, 8], [19.8, 59.8, 2], [20.3, 81.4, 8], [21.0, 67.0, 2], [22.4, 63.2, 4], [23.5, 74.7, 8], [24.8, 61.6, 2], [25.8, 70.6, 2], [28.0, 68.1, 2], [29.3, 29.2, 4], [29.3, 66.5, 2], [31.4, 50.2, 2], [34.1, 342.5, 10], [40.4, 73.2, 4], [45.6, 105.0, 8], [48.2, 91.0, 4], [125.2, 166.6, 6], [181.1, 88.5, 2], [309.9, 436.0, 6], [314.5, 436.5, 4], [561.9, 794.4, 4], [717.8, 1013.4, 12]], "BEB_cross_section_Å²": {"12 eV": 0.121, "15 eV": 1.25, "20 eV": 4.24, "30 eV": 10.8, "50 eV": 18.2, "70 eV": 21.0, "100 eV": 22.0, "200 eV": 19.5, "500 eV": 12.6, "1000 eV": 8.01}, "its_peak": {"eV": 101, "Å²": 22.0}, "BEB_rate_coefficient_for_Maxwellian_electrons_m³_per_s": {"kT = 2 eV": {"value": 1.7e-16, "with_the_methods'_highest_and_lowest_ionisation_energies": [1.7e-16, 1.9e-16]}, "kT = 3 eV": {"value": 1.9e-15, "with_the_methods'_highest_and_lowest_ionisation_energies": [1.9e-15, 2e-15]}, "kT = 5 eV": {"value": 1.6e-14, "with_the_methods'_highest_and_lowest_ionisation_energies": [1.6e-14, 1.6e-14]}, "kT = 10 eV": {"value": 1.1e-13, "with_the_methods'_highest_and_lowest_ionisation_energies": [1.1e-13, 1.1e-13]}}, "on_G₀W₀'s_levels": {"G₀W₀_levels_[binding_eV,kinetic_eV,electrons,make-up]": [[11.0, 45.9, 2, "52% C 2p, 36% O 2p"], [11.9, 26.5, 4, "98% Cl 3p"], [12.1, 37.7, 2, "72% Cl 3p"], [12.2, 30.6, 2, "91% Cl 3p"], [12.6, 60.7, 2, "45% O 2p"], [13.3, 28.7, 2, "80% Cl 3p"], [13.7, 54.9, 2, "38% O 2p, 25% Cl 3p"], [14.8, 45.3, 2, "38% Cl 3p, 21% O 2p"], [15.3, 73.4, 2, "46% O 2p, 40% F 2p"], [15.8, 76.3, 4, "59% F 2p"], [16.1, 92.4, 6, "92% F 2p"], [16.7, 85.2, 6, "82% F 2p"], [17.0, 72.5, 2, "63% F 2p"], [17.5, 64.7, 2, "54% F 2p, 22% O 2p"], [17.7, 83.7, 6, "93% F 2p"], [17.8, 49.8, 2, "29% C 2p, 21% F 2p"], [18.5, 65.4, 2, "40% O 2p, 35% C 2p"], [19.6, 64.2, 2, "33% F 2p, 33% C 2p"], [20.0, 60.1, 2, "33% O 2p, 21% F 2p"], [21.2, 75.5, 8, "68% F 2p"], [22.0, 63.9, 2, "40% F 2p, 30% C 2p"], [22.9, 74.9, 2, "48% F 2p, 21% C 2p"], [24.6, 70.3, 2, "32% F 2p, 24% C 2p"], [24.7, 79.2, 2, "70% Cl 3s"], [25.1, 89.4, 2, "63% Cl 3s"], [25.5, 79.3, 2, "30% C 2p, 25% C 2s"], [27.2, 186.5, 2, "45% Ga 3d, 26% C 2s"], [27.4, 221.0, 2, "57% Ga 3d"], [28.0, 275.9, 4, "78% Ga 3d"], [28.0, 339.6, 4, "95% Ga 3d"], [34.1, 72.8, 4, "56% O 2s"], [39.0, 105.3, 8, "81% F 2s"], [40.5, 89.3, 4, "67% F 2s, 21% C 2s", "DFT's"], [107.1, 165.5, 6, "100% Ga 3p", "DFT's"], [157.9, 87.8, 2, "99% Ga 3s", "DFT's"], [283.4, 435.4, 6, "99% C 1s", "DFT's"], [287.6, 435.9, 4, "100% C 1s", "DFT's"], [525.3, 793.8, 4, "100% O 1s", "DFT's"], [675.8, 1012.8, 12, "100% F 1s", "DFT's"]], "BEB_cross_section_Å²": {"12 eV": 0.0994, "15 eV": 1.72, "20 eV": 5.78, "30 eV": 13.6, "50 eV": 21.7, "70 eV": 24.7, "100 eV": 25.6, "200 eV": 22.5, "500 eV": 14.5, "1000 eV": 9.19}, "its_peak": {"eV": 98, "Å²": 25.6}, "BEB_rate_coefficient_for_Maxwellian_electrons_m³_per_s": {"kT = 2 eV": 2.4e-16, "kT = 3 eV": 2.5e-15, "kT = 5 eV": 2.1e-14, "kT = 10 eV": 1.3e-13}, "agreement": "Its first level, at 10.97 eV, is 2% above ωB97M-V's vertical ionisation energy. Its peak is 16% above that on Hartree–Fock's levels, and its rate at kT = 3 eV is 35% above theirs."}, "in_ωB97M-V": {"dipole_moment_D": 3.0, "mean_polarisability_Å³": 18.7}, "atoms_in_ωB97X-D3(BJ)_Å": "Ga 0.000 0.000 0.000; Cl 1.059 1.477 1.089; Cl -2.096 -0.279 0.141; F 2.081 0.761 -4.039; C 1.363 -0.365 -3.975; F 0.186 -0.161 -4.575; F 2.018 -1.324 -4.644; C 1.135 -0.749 -2.495; O 0.485 0.127 -1.854; C 1.642 -1.959 -2.010; C 1.470 -2.337 -0.676; C 2.054 -3.681 -0.183; F 2.681 -4.342 -1.166; F 1.070 -4.455 0.287; F 2.933 -3.457 0.800; O 0.868 -1.698 0.236; H 2.184 -2.616 -2.684", "run_times": ["ωB97X-D3(BJ) relaxations of a neutral species, with its vibrations, and its single points in four functionals and with spin–orbit coupling, and its ions at that structure, its Hartree–Fock orbitals and its dipole in small fields, in PySCF (17 atoms): 2,474 s on 16 vCPUs (AMD EPYC).", "ωB97X-D3(BJ) single points of a neutral and its cation, with the neutral's Hartree–Fock orbitals and G0W0 levels, in PySCF (17 atoms): 972 s on 16 vCPUs (AMD EPYC)."]}